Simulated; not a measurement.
{"material": "amorphous SiO₂/largely crystalline HfO₂ with an oxide layer of 75% Nb and 25% La", "family": "dipole layers between amorphous silica and largely crystalline hafnia", "design": {"dopant": "Nb", "codopant": "La", "share": 25}, "added_cations_1e14_per_cm2": {"La": 1.81, "Nb": 5.44}, "method": "Learned potentials made this structure. NEP89 quenched the two films, and PET-MAD relaxed them, and then, with every mass set to 25 u, melted the middle of the stack at 5000 K, held it at 3200 K for 4.5 ps, cooled it to 1400 K in 9 ps and then to 100 K, and relaxed it. r²SCAN at 500 eV (PAW, Γ point, dipole correction) then relaxed it for up to 12 steps, towards 0.12 eV/Å. Atoms tagged 0 stayed where the potentials put them, and those tagged 2 moved as one body. The undoped stacks' and crystalline oxides' values were calculated beforehand in the DFT code, with the same PAW files. A threshold shift is the vacuum step of a blank, which is the same stack with a layer of HfO₂, less this stack's.", "check_against_measurements": "This method missed its check: for six elements, differences between mean shifts were 0.32 V off, where 0.25 was allowed and predicting no change gives 0.44. That supports a large change's direction, and not its size. The other quantities are unchecked. No measured shift was compared for Nb.", "limits": "There is no silicon channel, gate metal or fixed charge, and the layer was put at the interface by hand. The potentials have no explicit long-range electrostatics. PET-MAD's energies favour large dipoles more than r²SCAN's do, so it probably exaggerates differences between layers. The slab's free faces can set its gap. The melt's height is fixed by an assumed volume for each oxide, which the added thickness mostly repeats.", "note": "This is one small glass. Its step scatters from glass to glass by 0.6 to 1.2 V, depending on the layer, so only the mean of many is a prediction. A state's shares are as the DFT code divides it among the atoms, and another division would give other shares.", "zero_of_the_shifts": "The blank only adds HfO₂ to HfO₂, which should shift nothing, yet its vacuum step lies 0.26 ± 0.05 V from that of the stack with no layer, for an unknown cause. So the zero of these shifts is unsure by about that much, and those from the blank were mostly more negative than the measured ones. This layer's mean shift is negative from the blank and positive from the stack with no layer, so the calculation doesn't show which way it moves a threshold.", "threshold_shift_of_all_cells_V": {"mean": -0.256, "standard_error": 0.071, "cells": 127, "mean_from_the_stack_with_no_layer": 0.009}, "r2SCAN": {"vacuum_step_hafnia_less_silica_eV": -0.989, "slab_gap_eV": 3.263, "highest_filled_state_shares": {"O": 0.95, "Si": 0.0, "Hf": 0.04, "La": 0.0, "Nb": 0.0}, "lowest_empty_state_shares": {"O": 0.3, "Si": 0.02, "Hf": 0.01, "La": 0.01, "Nb": 0.66}, "threshold_shift_V": -0.561, "largest_force_left_eV_per_angstrom": 0.059, "dopants": {"La": {"effective_coordination_number": 4.88, "oxygen_bond_angstrom": 2.43, "share_of_its_oxygens_on_Si": 0.22, "share_of_its_oxygens_on_Hf": 0.22}, "Nb": {"effective_coordination_number": 4.52, "oxygen_bond_angstrom": 1.913, "share_of_its_oxygens_on_Si": 0.22, "share_of_its_oxygens_on_Hf": 0.56}}, "Si_O_Si_bridges": 44, "oxygens_on_one_Si": 8, "O_O_bonds": 0}, "structure_from_the_learned_potentials": {"cell_angstrom": [10.5, 10.5, 30.0], "elements": "O O Si O O O O O O O Si O O O Si Si O O Si Si O O Si Si O O Si O Si Si O Si Si Si Si Si O Si Si O Si O Si O O O O O Si O O O O O O Si O O O O O O O Si O O Si O O O O O Hf O O Hf O O O O O Hf Hf Hf O Hf O O O O Hf O O O Hf O O Hf Hf O O O O O O O Hf O O O Hf Hf Hf O O O O O O O O Hf O O O Hf Hf Hf O Hf O Hf O O Hf O O O O Hf Hf Hf O O O O O O O O O O O La Nb O Nb O Nb O La O Nb O Nb O O O Nb O", "tags": "01011101001011010000100101111100011100000000010100001111011111011111100021121221221111222221221111221121121221112112212122112112122221121122122111111111111111111111111111", "positions_angstrom": [[8.918, 8.432, 8.627], [3.322, 0.51, 12.441], [9.775, 1.052, 7.393], [8.298, 10.318, 10.291], [9.858, 8.262, 11.092], [6.014, 0.096, 11.293], [4.837, 8.443, 8.225], [1.942, 8.784, 11.974], [6.283, 1.078, 8.841], [0.777, 1.049, 6.806], [6.23, 9.082, 11.908], [5.702, 6.305, 5.797], [0.478, 0.543, 11.386], [4.895, 6.495, 10.216], [7.134, 6.383, 6.669], [0.022, 0.648, 12.936], [3.78, 4.45, 5.542], [2.109, 9.531, 5.681], [1.842, 8.138, 6.522], [5.511, 2.351, 8.195], [0.518, 7.225, 13.359], [2.535, 3.349, 7.495], [4.111, 5.93, 6.192], [8.682, 3.421, 10.677], [6.579, 3.515, 7.972], [10.23, 9.604, 13.325], [0.394, 1.577, 10.146], [5.812, 4.409, 11.841], [0.393, 8.458, 12.342], [8.565, 8.731, 10.183], [4.159, 5.885, 7.816], [8.142, 3.76, 7.694], [2.794, 3.078, 9.064], [2.695, 1.708, 13.328], [2.189, 4.461, 11.725], [10.403, 5.724, 13.445], [8.94, 2.442, 7.094], [2.239, 0.499, 6.379], [9.228, 8.556, 7.036], [8.087, 7.658, 6.267], [5.133, 6.892, 8.659], [8.111, 5.044, 6.669], [3.501, 2.99, 6.231], [4.367, 2.756, 9.264], [4.866, 2.257, 6.721], [10.21, 2.873, 10.801], [2.849, 6.98, 5.874], [5.712, 6.524, 12.875], [3.508, 9.333, 8.554], [3.264, 0.193, 7.66], [6.653, 6.576, 8.211], [2.259, 8.384, 8.091], [7.124, 8.183, 10.798], [0.73, 4.996, 12.201], [2.569, 3.054, 12.445], [3.321, 9.59, 11.674], [0.204, 7.961, 6.579], [2.363, 4.279, 10.105], [7.578, 2.241, 10.759], [3.353, 5.556, 12.159], [4.621, 8.712, 12.15], [1.21, 1.265, 13.814], [8.663, 4.085, 9.205], [7.032, 0.821, 10.273], [3.43, 9.773, 10.08], [8.398, 4.372, 11.923], [4.906, 5.75, 11.655], [1.86, 1.842, 9.554], [8.766, 6.08, 13.575], [9.102, 10.183, 6.784], [2.8, 1.732, 5.448], [9.939, 0.973, 9.013], [10.396, 8.028, 24.125], [4.713, 0.693, 16.975], [9.523, 2.682, 16.049], [6.896, 2.78, 24.127], [1.553, 5.236, 20.846], [1.649, 4.073, 24.499], [3.396, 1.305, 22.738], [1.756, 3.243, 16.817], [10.394, 9.279, 22.541], [3.396, 2.779, 24.125], [5.565, 1.792, 18.551], [10.076, 8.955, 20.424], [5.326, 7.844, 20.822], [6.672, 4.899, 16.989], [8.646, 1.634, 24.552], [3.396, 6.556, 22.74], [6.897, 6.555, 22.739], [8.644, 9.323, 24.499], [8.646, 5.442, 23.027], [8.635, 10.473, 20.898], [10.397, 6.557, 22.736], [1.645, 1.632, 24.55], [1.662, 1.153, 19.145], [5.371, 2.735, 20.327], [5.081, 10.475, 20.851], [10.408, 3.803, 20.469], [3.396, 8.029, 24.126], [5.145, 1.633, 24.551], [3.082, 7.358, 19.652], [0.079, 4.943, 18.795], [10.395, 1.306, 22.739], [3.637, 4.536, 15.315], [1.704, 10.298, 20.839], [5.146, 6.883, 24.551], [4.947, 6.471, 19.291], [6.895, 9.278, 22.543], [10.395, 4.03, 22.545], [10.137, 8.753, 16.284], [6.761, 9.221, 20.357], [8.716, 1.31, 19.28], [6.897, 8.028, 24.126], [8.741, 5.127, 20.944], [1.72, 2.633, 20.64], [5.142, 4.073, 24.5], [8.642, 4.075, 24.501], [3.377, 4.994, 18.922], [6.896, 1.306, 22.74], [2.942, 9.936, 18.687], [8.648, 6.882, 24.552], [5.146, 0.192, 23.026], [8.391, 8.069, 20.089], [10.434, 2.327, 18.905], [3.396, 4.029, 22.541], [3.503, 3.645, 20.422], [7.089, 4.056, 20.418], [1.644, 0.193, 23.024], [6.732, 5.436, 18.957], [5.146, 5.443, 23.027], [5.145, 9.323, 24.5], [8.644, 0.194, 23.026], [6.895, 4.028, 22.543], [5.488, 8.672, 15.765], [3.582, 9.162, 20.46], [1.644, 9.323, 24.497], [1.306, 0.46, 17.07], [8.65, 2.626, 20.756], [3.396, 9.277, 22.542], [10.396, 2.779, 24.127], [10.492, 4.481, 16.683], [1.645, 5.443, 23.027], [1.644, 6.882, 24.552], [0.311, 4.968, 14.786], [5.314, 3.279, 17.075], [3.438, 2.179, 18.774], [7.082, 9.094, 13.256], [5.105, 5.149, 20.91], [1.519, 6.025, 17.116], [8.622, 5.173, 16.774], [7.761, 0.43, 15.604], [7.128, 3.338, 14.319], [9.196, 1.504, 13.25], [4.271, 6.719, 15.016], [1.031, 9.194, 17.311], [7.374, 2.844, 18.56], [4.412, 9.394, 17.119], [2.764, 8.554, 16.451], [1.66, 6.12, 18.937], [6.949, 0.27, 18.88], [7.934, 8.522, 15.135], [5.132, 6.273, 17.202], [7.101, 5.003, 13.264], [3.525, 1.901, 14.699], [8.353, 1.97, 14.878], [5.333, 8.653, 18.591], [0.706, 7.897, 19.005], [10.264, 10.262, 18.908], [3.47, 3.025, 16.247], [6.517, 5.731, 15.062]]}, "structure_after_r2SCAN": {"cell_angstrom": [10.5, 10.5, 30.0], "elements": "O O Si O O O O O O O Si O O O Si Si O O Si Si O O Si Si O O Si O Si Si O Si Si Si Si Si O Si Si O Si O Si O O O O O Si O O O O O O Si O O O O O O O Si O O Si O O O O O Hf O O Hf O O O O O Hf Hf Hf O Hf O O O O Hf O O O Hf O O Hf Hf O O O O O O O Hf O O O Hf Hf Hf O O O O O O O O Hf O O O Hf Hf Hf O Hf O Hf O O Hf O O O O Hf Hf Hf O O O O O O O O O O O La Nb O Nb O Nb O La O Nb O Nb O O O Nb O", "tags": "01011101001011010000100101111100011100000000010100001111011111011111100021121221221111222221221111221121121221112112212122112112122221121122122111111111111111111111111111", "positions_angstrom": [[8.918, 8.432, 8.627], [3.33, 0.575, 12.369], [9.775, 1.052, 7.393], [8.296, 10.323, 10.282], [9.857, 8.269, 11.086], [6.01, 0.122, 11.279], [4.837, 8.443, 8.225], [1.955, 8.839, 11.939], [6.283, 1.078, 8.841], [0.777, 1.049, 6.806], [6.231, 9.103, 11.873], [5.702, 6.305, 5.797], [0.48, 0.555, 11.369], [4.881, 6.513, 10.203], [7.134, 6.383, 6.669], [0.024, 0.685, 12.918], [3.78, 4.45, 5.542], [2.109, 9.531, 5.681], [1.842, 8.138, 6.522], [5.511, 2.351, 8.195], [0.611, 7.273, 13.333], [2.535, 3.349, 7.495], [4.111, 5.93, 6.192], [8.695, 3.426, 10.679], [6.579, 3.515, 7.972], [10.227, 9.636, 13.293], [0.399, 1.587, 10.137], [5.883, 4.451, 11.802], [0.412, 8.503, 12.317], [8.56, 8.736, 10.18], [4.159, 5.885, 7.816], [8.142, 3.76, 7.694], [2.794, 3.078, 9.064], [2.694, 1.762, 13.258], [2.182, 4.508, 11.643], [10.448, 5.79, 13.308], [8.94, 2.442, 7.094], [2.239, 0.499, 6.379], [9.228, 8.556, 7.036], [8.087, 7.658, 6.267], [5.133, 6.892, 8.659], [8.111, 5.044, 6.669], [3.501, 2.99, 6.231], [4.367, 2.756, 9.264], [4.866, 2.257, 6.721], [10.226, 2.892, 10.782], [2.849, 6.98, 5.874], [5.698, 6.572, 12.807], [3.508, 9.333, 8.554], [3.264, 0.193, 7.66], [6.653, 6.576, 8.211], [2.259, 8.384, 8.091], [7.097, 8.192, 10.746], [0.731, 5.115, 12.021], [2.49, 3.091, 12.364], [3.335, 9.638, 11.654], [0.204, 7.961, 6.579], [2.368, 4.319, 10.034], [7.595, 2.247, 10.76], [3.37, 5.548, 12.118], [4.623, 8.759, 12.161], [1.235, 1.28, 13.78], [8.663, 4.085, 9.205], [7.039, 0.833, 10.268], [3.454, 9.79, 10.064], [8.442, 4.369, 11.943], [4.918, 5.744, 11.622], [1.869, 1.844, 9.553], [8.843, 6.224, 13.398], [9.102, 10.183, 6.784], [2.8, 1.732, 5.448], [9.939, 0.973, 9.013], [10.612, 8.25, 23.815], [4.882, 0.928, 16.725], [9.638, 2.673, 15.971], [7.112, 3.003, 23.817], [1.771, 5.465, 20.538], [1.865, 4.296, 24.189], [3.612, 1.527, 22.428], [1.967, 3.384, 16.626], [10.61, 9.502, 22.231], [3.612, 3.001, 23.815], [5.772, 1.925, 18.377], [10.276, 9.158, 20.126], [5.534, 8.074, 20.517], [6.823, 5.043, 16.682], [8.862, 1.857, 24.241], [3.612, 6.778, 22.429], [7.113, 6.777, 22.429], [8.86, 9.546, 24.189], [8.862, 5.665, 22.716], [8.858, 10.678, 20.604], [10.613, 6.78, 22.425], [1.861, 1.855, 24.239], [1.865, 1.377, 18.846], [5.566, 2.953, 20.088], [5.286, 10.716, 20.498], [10.618, 4.018, 20.179], [3.612, 8.251, 23.816], [5.362, 1.855, 24.241], [3.284, 7.577, 19.328], [0.28, 5.168, 18.518], [10.611, 1.529, 22.429], [3.964, 4.596, 15.156], [1.909, 10.521, 20.538], [5.363, 7.105, 24.241], [5.148, 6.677, 18.994], [7.111, 9.501, 22.233], [10.611, 4.252, 22.235], [10.234, 8.944, 16.062], [6.982, 9.425, 20.058], [8.934, 1.524, 18.992], [7.113, 8.25, 23.816], [8.946, 5.345, 20.63], [1.921, 2.85, 20.34], [5.358, 4.296, 24.19], [8.858, 4.297, 24.191], [3.571, 5.193, 18.625], [7.112, 1.528, 22.429], [3.125, 10.169, 18.399], [8.864, 7.105, 24.241], [5.362, 0.415, 22.716], [8.596, 8.284, 19.742], [10.633, 2.568, 18.59], [3.612, 4.251, 22.231], [3.706, 3.868, 20.134], [7.303, 4.259, 20.116], [1.861, 0.416, 22.714], [6.911, 5.605, 18.64], [5.362, 5.666, 22.717], [5.361, 9.545, 24.189], [8.86, 0.416, 22.716], [7.112, 4.25, 22.233], [5.516, 8.846, 15.49], [3.789, 9.373, 20.151], [1.86, 9.546, 24.187], [1.481, 0.675, 16.785], [8.882, 2.832, 20.479], [3.612, 9.5, 22.232], [10.612, 3.001, 23.817], [10.638, 4.493, 16.511], [1.861, 5.666, 22.717], [1.861, 7.105, 24.241], [0.347, 4.937, 14.589], [5.526, 3.426, 16.938], [3.644, 2.39, 18.493], [7.156, 9.12, 13.161], [5.305, 5.371, 20.611], [1.723, 6.166, 16.797], [8.79, 5.215, 16.579], [7.764, 0.574, 15.512], [7.194, 3.633, 14.462], [9.209, 1.57, 13.201], [4.224, 6.874, 14.904], [1.147, 9.417, 17.044], [7.567, 2.988, 18.339], [4.524, 9.628, 16.845], [2.876, 8.74, 16.199], [1.875, 6.324, 18.61], [7.199, 0.432, 18.595], [8.002, 8.516, 15.029], [5.275, 6.458, 16.947], [7.162, 5.148, 13.218], [3.608, 1.985, 14.559], [8.379, 2.092, 14.823], [5.494, 8.882, 18.288], [0.9, 8.099, 18.713], [10.472, 10.467, 18.616], [3.693, 3.099, 16.114], [6.763, 6.148, 14.918]]}, "run_times": ["melt and quench of 2 cells with the learned potential PET-MAD, 64 runs (170 atoms): 2,543 to 5,488 s each on 4 vCPUs (AMD EPYC, Intel Xeon).", "r²SCAN relaxation, 128 runs (170 atoms): 110 to 845 s each on 16 vCPUs (AMD EPYC, Intel Xeon).", "HSE06 single point, 4 runs (170 atoms): 463 to 545 s each on 16 vCPUs (AMD EPYC)."]}